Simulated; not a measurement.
{"formula": "CsRbV2O6", "space_group": "C2/c", "property": "refractive index and optical absorption", "method": {"name": "r²SCAN by independent particles, moved to HSE06's gap, without excitons, local fields, phonons or spin–orbit coupling", "program": "dft", "known_error": "In our tests on 54 crystals with direct gaps over 1.2 eV, it missed the refractive index measured below the gap by 3% on average, while Abbe numbers were about a quarter too high, and absorption near the edge was often only half the measured."}, "notes": ["The onsets share the error of HSE06's gap. In our tests on 35 oxides of early transition metals to which it gave over 4 eV, HSE06's gap was always wider than the measured one, mostly an edge of absorption, by 1.0 eV on average.", "Coordinates of k are in the reciprocal axes of the conventional cell.", "The remaining notes are on the crystal's structure and ground state.", "In a chromate or an alkali metal's vanadate, the gap in r²SCAN can be too wide, as four were by 15 to 23% in our tests."], "structure": {"cell": {"a": 11.248, "b": 12.534, "c": 5.588, "beta": 90.77}, "sites": [["Cs", "4e", 0, 0.1115, 0.25], ["Rb", "4e", 0, 0.682, 0.25], ["V", "8f", 0.217, 0.4224, 0.2703], ["O", "8f", 0.1382, 0.3156, 0.2154], ["O", "8f", 0.1402, 0.1057, 0.742], ["O", "8f", 0.1783, 0.4736, 0.5602]], "relaxed_in": "r²SCAN", "starting_structure": "a calculated one from the Alexandria database"}, "values": {"refractive_index_at_long_wavelengths": 1.79, "electronic_permittivity": 3.21, "refractive_index_at_589_nm": 1.83, "refractive_index_at_589_nm_by_polarisation": {"at 5° from c": 1.75, "along b": 1.85, "nearly perpendicular to the bc plane": 1.9}, "birefringence_at_long_wavelengths": 0.144, "birefringence_at_589_nm": 0.153, "abbe_number": 27, "onset_of_direct_absorption_at_1_per_μm_eV": 4.59, "onset_above_band_gap_eV": 0.09, "onset_of_direct_absorption_at_10_per_μm_eV": 5.11, "direct_absorption_at_589_nm_per_μm": 0, "efficiency_of_an_ideal_solar_cell_0.5_μm_thick_by_direct_absorption_percent": 0.0}, "ground_state": {"method": "r²SCAN", "program": "dft", "energy_above_hull_meV_per_atom": 18, "magnetic_order": "none"}, "notes_on_the_results": {"notes": ["Every transition is moved up by 1.22 eV, which makes the least direct gap 4.59 eV, as in HSE06. The band gap in HSE06 is 4.51 eV, and without phonons nothing is absorbed between the two.", "The transition across r²SCAN's least direct gap, at a point near k = (0.5, 0, 0), is weak: its Kane energy 2|p|²/m is 0.09 eV, as a mean over polarisations. The first transition at that point whose mean Kane energy is 1 eV or more lies 1.23 eV higher.", "Some polarisation reaches 1 per μm at 4.59 eV, and at 4.69 eV all of them do, a spread of 0.10 eV. The first polarisation lies at 9° from a and the last along b, 90° apart.", "Up to 12 eV, the mean ε₂, smoothed by 0.1 eV, has peaks of 4.5 at 5.9 eV, 3.7 at 6.4 eV, 4.0 at 9.1 eV and 3.1 at 10.3 eV."]}, "run_times": {"this_property": ["HSE06 single point with band energies (20 atoms, 16 k-points, bands at 2 k-points): 11 s on 16 vCPUs (AMD EPYC).", "r²SCAN single point with independent-particle optics (20 atoms, 48 k-points, 12-point k-mesh for the optics, 176 bands, k·p interpolation between the k-points): 96 s on 4 vCPUs (Intel Xeon).", "r²SCAN single point with independent-particle optics (20 atoms, 48 k-points, 1 k-point for the optics, 56 empty bands): 42 s on 4 vCPUs (Intel Xeon).", "Together these used 12 vCPU-minutes."]}}